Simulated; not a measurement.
{"formula": "Sm4O4Se3", "space_group": "Amm2", "property": "lattice thermal conductivity", "of": {"temperature_K": 300}, "method": {"name": "the phonons' Boltzmann equation with three-phonon, four-phonon and isotope scattering, and wave-like tunnelling between branches, on forces from r²SCAN", "program": "Our DFT code, phono3py 4.13 and FourPhonon 1.3, with our own scripts for the force constants", "known_error": "In our test of r²SCAN near 300 K on 44 crystals that are bonded in three dimensions, it lay typically 13% above single crystals' measured values and 50% above polycrystals', and one in ten was off by a factor of 2."}, "notes": ["The conductivity is a mean over directions, for the perfect lattice as it is at 0 K, whether or not that survives to this temperature.", "The force constants were fitted to the forces in 128 randomly displaced supercells, with Born charges found by perturbation theory in our DFT code with r²SCAN.", "The strongest bonds set the cubic forces' share, which says little of a loosely held atom.", "The carriers' medians are weighted by the heat that each mode carries, and that of the free path needn't be the product of the other two. These medians follow whichever modes still carry the heat, so more scattering can raise them.", "The carriers' speed along a direction is only its part that way, and the figures that name no direction are of the mean.", "Branches are counted from the lowest at each wavevector.", "The phonons' mesh has 910 wavevectors, and a listed mode's share of the heat is that of all its equivalent wavevectors together. The modes nearest Γ also stand for the longer waves that the mesh misses, so their shares, and those of the lowest frequencies, depend on the mesh.", "Tunnelling between branches is in the conductivity, and is left out of the shares of the heat and of the medians.", "The 4f levels of Sm, which scatter phonons and hold heat in a real crystal, are left out.", "An element's sites are numbered in the order in which the structure lists them.", "Wavevectors q are in the reciprocal axes of the conventional cell.", "Our tests of these vibrations against measurement had no crystal with a partly filled 4f shell in the core.", "The remaining notes are on the crystal's structure and ground state.", "Sm is calculated as trivalent, with its 4f electrons held in the core, so their moment and levels are left out. Its PAW file is pslibrary's, regenerated with an added f projector that was set by agreement with VASP.", "Sm's empty 4f level may really lie below the conduction band, and narrow the gap.", "The gap in r²SCAN is typically 20 to 30% too narrow, by our tests."], "structure": {"cell": {"a": 8.408, "b": 3.945, "c": 12.737}, "sites": [["Sm", "2a", 0, 0, 0], ["Sm", "2b", 0.5, 0, 0.0168], ["Sm", "4c", 0.2369, 0, 0.6807], ["O", "2a", 0, 0, 0.5871], ["O", "2b", 0.5, 0, 0.6145], ["O", "4c", 0.2442, 0, 0.0854], ["Se", "2a", 0, 0, 0.3108], ["Se", "4c", 0.3531, 0, 0.3539]], "relaxed_in": "r²SCAN", "starting_structure": "a measured one from the Crystallography Open Database"}, "values": {"conductivity_W_per_m_K": 5.1, "conductivity_by_axis_W_per_m_K": {"a": 5.5, "b": 6.9, "c": 2.8}, "isotopically_pure_conductivity_W_per_m_K": 5.2, "conductivity_in_100_nm_grains_W_per_m_K": 3.6, "conductivity_by_axis_within_one_100_nm_grain_W_per_m_K": {"a": 4.0, "b": 5.3, "c": 1.6}, "frequency_below_which_heat_is_carried_in_100_nm_grains_cm-1": {"50%": 71, "90%": 353}, "percent_of_heat_by_the_lowest_three_branches_in_100_nm_grains": 51, "lattice_thermal_diffusivity_mm2_per_s": 2.7, "isochoric_heat_capacity_MJ_per_m3_K": 1.89, "heat_carriers": {"median_free_path_nm": 19, "median_speed_km_per_s": 2.3, "median_lifetime_ps": 9.9, "percent_of_heat_capacity_that_carries_half_the_heat": 2.3}, "heat_carriers_along_the_best_direction": {"median_speed_km_per_s": 1.6, "median_lifetime_ps": 7.5, "percent_of_heat_capacity_that_carries_half_the_heat": 3.4}, "heat_carriers_along_the_worst_direction": {"median_speed_km_per_s": 1.8, "median_lifetime_ps": 27, "percent_of_heat_capacity_that_carries_half_the_heat": 0.25}, "frequency_below_which_heat_is_carried_cm-1": {"50%": 54, "90%": 182}, "percent_of_heat_by_frequency_cm-1": {"0 to 50": 47, "50 to 100": 30, "100 to 150": 10, "150 to 200": 4, "200 to 250": 1, "250 to 300": 0, "300 to 350": 1, "350 to 400": 3, "over 400": 4}, "percent_of_heat_by_branch": {"1": 22, "2": 21, "3": 20, "4": 7, "5": 4, "6": 4, "7 to 33": 23}, "modes_that_carry_the_most_heat": [{"branch": 3, "at": "q = (0, 0, 1/5)", "equivalent_wavevectors": 2, "frequency_cm-1": 23, "speed_km_per_s": 4.4, "lifetime_ps": 99, "percent_of_heat": 2.7}, {"branch": 3, "at": "q = (0, 1/13, 0)", "equivalent_wavevectors": 2, "frequency_cm-1": 34, "speed_km_per_s": 5.1, "lifetime_ps": 54, "percent_of_heat": 2.6}, {"branch": 3, "at": "q = (1/7, 0, 0)", "equivalent_wavevectors": 2, "frequency_cm-1": 28, "speed_km_per_s": 4.8, "lifetime_ps": 63, "percent_of_heat": 2.3}, {"branch": 3, "at": "q = (1/7, 0, 1/5)", "equivalent_wavevectors": 4, "frequency_cm-1": 32, "speed_km_per_s": 4.1, "lifetime_ps": 36, "percent_of_heat": 1.7}, {"branch": 2, "at": "q = (1/7, 0, 0)", "equivalent_wavevectors": 2, "frequency_cm-1": 16, "speed_km_per_s": 2.7, "lifetime_ps": 140, "percent_of_heat": 1.6}, {"branch": 1, "at": "q = (1/7, 0, 1/5)", "equivalent_wavevectors": 4, "frequency_cm-1": 19, "speed_km_per_s": 2.7, "lifetime_ps": 78, "percent_of_heat": 1.5}, {"branch": 3, "at": "q = (1/7, 1/13, 0)", "equivalent_wavevectors": 4, "frequency_cm-1": 41, "speed_km_per_s": 4.3, "lifetime_ps": 26, "percent_of_heat": 1.5}, {"branch": 2, "at": "q = (0, 1/13, 1/5)", "equivalent_wavevectors": 4, "frequency_cm-1": 21, "speed_km_per_s": 2.5, "lifetime_ps": 74, "percent_of_heat": 1.4}], "heat_capacity_weighted_anharmonic_linewidth_percent_of_frequency": 1.4, "cubic_forces_at_classical_thermal_displacements_percent_of_harmonic": 16, "four_phonon_percent_of_heat_carrying_phonons_scattering": 5, "tunnelling_percent_of_conductivity": 4}, "ground_state": {"method": "r²SCAN", "program": "our DFT code", "energy_above_hull_meV_per_atom": 0, "magnetic_order_without_4f_moments": "none"}, "notes_on_the_results": {"notes": ["The conductivity would be 6% higher without four-phonon scattering, and 2% lower in the relaxation-time approximation.", "Our own correction for the longest sound waves, which phono3py's mesh samples poorly, gives 9% of the conductivity.", "The grains' walls are taken to scatter every phonon. The conductivity in grains includes 0.21 W/(m K) of tunnelling, which was calculated again with the walls' scattering added to the modes' widths. The values by axis within one grain include tunnelling.", "Tunnelling isn't calculated again for the mean values without four-phonon scattering and with one isotope of each element, but is held at 0.20 W/(m K).", "By the fitted force constants, the lowest optical mode at Γ is 48 cm⁻¹, moving the atoms mostly along a, with 70% of its kinetic energy on Se (47% on Se2 and 23% on Se1) and 26% on Sm (15% on Sm1); and the lowest mode of the waves that double the cell, at the zone-boundary point q = (0, 0, 1), is 27 cm⁻¹, moving the atoms mostly along a, with 70% of its kinetic energy on Sm (34% on Sm3 and 26% on Sm1) and 23% on Se (16% on Se2). Under 40 cm⁻¹ the fit can be off by tens of cm⁻¹, and can hide a weak instability. A mode can be low because its atoms are heavy, so these shares needn't show which atom is held most loosely.", "A separate calculation of its harmonic spectrum, by frozen waves, found no imaginary mode at its own wavevectors."]}, "run_times": {"this_property": ["Drawing of randomly displaced supercells: 1 s on 4 vCPUs (AMD EPYC).", "Our DFT code, r²SCAN single point, 130 runs: from 12 s (55 atoms, 6 k-points) to 56 s (55 atoms, 24 k-points) on 16 vCPUs (AMD EPYC), summing to 60 min.", "Our DFT code, r²SCAN single point, 2 runs (33 atoms, 2×2×2 k-mesh): 20 s each on 4 vCPUs (AMD EPYC).", "Our DFT code, r²SCAN DFPT permittivity and Born charges with their ground state (11 atoms, 96 k-points, 1,792-point k-mesh for the field's response in a reduced basis): 7.3 min on 32 vCPUs (AMD EPYC).", "phono3py and FourPhonon, phonon Boltzmann transport with three-phonon scattering and randomly sampled four-phonon processes, after a fit of force constants to given forces (11 atoms, 910 three-phonon q-points): 4.3 min on 16 vCPUs (AMD EPYC).", "Together these used 21 vCPU-hours."]}}